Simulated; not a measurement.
{"conductor": "WSi2 (C11b)", "space_group": "I4/mmm (139)", "shape": "a free-standing (110) film", "atoms_in_the_bare_cut's_repeat": "W8Si16", "nominal_thickness_nm_at_r²SCAN's_lattice": 1.82, "series": ["The (110) films of WSi2 (C11b)", "Conductors' bare films of about 1.8 nm in thickness"], "about": "The ballistic conductance counts the channels that are open along the current, with the atoms at rest. It's the most that this perfect periodic structure could pass, with ideal contacts, and isn't a resistivity: a real line conducts far less once it's longer than a mean free path, and roughness can scatter its surface's states most.", "method": "Plane-wave PAW DFT in VASP, in r²SCAN, PBEsol, RPBE and PBEsol+SOC, at 450 eV, with the datasets Si and W_sv, about 15 Å of vacuum and no dipole correction. The structure is r²SCAN's, and in PBEsol and RPBE it's scaled evenly to that method's own bulk volume, without being relaxed again. PBEsol+SOC adds spin–orbit coupling to PBEsol's converged potential, without further self-consistency. The self-consistent run, which gives the work function, has a Gaussian smearing of 0.06 eV, and k-points that span 60 Å or more. In its fixed potential we took the bands and their slopes at 208 k-points in r²SCAN. Our own script then continued each level linearly across its cell of that mesh, found the chemical potential at 300 K, and averaged the number of open channels over the electrons' energies. The bulk's values are calculated likewise, along the same direction. The nominal thickness is that of a layer that holds the conductor's atoms at the bulk's mean volume for an atom. The excess energy is at 0 K, over as much of the bulk crystal as its atoms make. 1 fΩ m² is 10⁻¹⁵ Ω m², and one quantum is 77.5 µS.", "structure_found_by": "It's a flat cut through the crystal. It keeps r²SCAN's bulk lattice along its plane, in the shortest repeat. PBEsol relaxed all its atoms, both as cut and from a shaken start with no symmetry. The shaken one ended no lower, to within 8 meV, so r²SCAN then relaxed the other. Longer repeats and other packings weren't searched, so it needn't be the lowest form, and a real film might reconstruct or break up. r²SCAN's relaxation has 0.1 eV of smearing, and k-points that span 40 Å or more. With those it also tried a start with parallel moments and one with mixed signs. No moment of 0.1 μB stayed that lowers the cell by 3 meV, so the final runs start with no spin.", "tests": "Our sums gave free electrons' exact conductance within 1% in one, two and three dimensions, but they can miscount at a node or a small gap, usually upwards, unless the mesh there is very fine. Several metals' bulk conductances are within about 1% of those that a second code, our DFT code, gave by another method, and CoSi's and CuAl2's within 3%. A finer mesh moved most tested bulks' by at most about 1%. In seven films, of Cu, Ru, Mo, NiAl, MoP, CoSi and NbAs, a cutoff of 600 eV, 5 Å more vacuum, denser k-points or a finer mesh for the bands moved r²SCAN's conductance by at most 1.1%, its excess energy by 0.4% and its work function by 0.03 eV (0.7%). ", "lab_check": "The conductance hasn't been checked against measurements. The work functions missed our check, on 24 clean faces of ten elements, in films of 1.5 nm or more, against Derry, Kern and Worth's recommended values (as arXiv:1902.07811 quotes them). On average r²SCAN's were 0.28 eV (5.9%) off, PBEsol's 0.20 eV (4.2%) and RPBE's 0.41 eV (8.7%), mostly too low, where our mark was 5%. Their changes between faces were 38 to 43% off, against a mark of 35%, though about 89% had the right sign.", "results": {"r²SCAN": {"ballistic_conductance_along": {"[1-1-1]": {"in_quanta_of_2e2_over_h_per_nm_of_width": 7.68, "per_area_of_the_cross_section_per_fOhm_m2": 0.327, "the_bulk's_per_fOhm_m2": 0.152, "over_the_bulk's": 2.15, "quanta_with_the_chemical_potential_shifted_by_eV": {"-0.2": 9.1, "-0.1": 7.67, "+0.1": 7.15, "+0.2": 6.16}, "conductivity_over_the_bulk's_if_all_states_had_one_lifetime": 0.966}, "[1-10]": {"in_quanta_of_2e2_over_h_per_nm_of_width": 7.68, "per_area_of_the_cross_section_per_fOhm_m2": 0.327, "the_bulk's_per_fOhm_m2": 0.131, "over_the_bulk's": 2.5, "quanta_with_the_chemical_potential_shifted_by_eV": {"-0.2": 7.95, "-0.1": 6.66, "+0.1": 8.45, "+0.2": 8.41}, "conductivity_over_the_bulk's_if_all_states_had_one_lifetime": 1.16}}, "density_of_states_at_the_chemical_potential_per_eV_and_atom_of_the_conductor": 0.385, "the_bulk's_density_of_states": 0.0638, "work_function_eV": 4.19, "excess_energy_eV_per_atom": 0.225, "excess_energy_per_nominal_surface_J_m2": 2.44}, "PBEsol": {"lengths_scaled_by": 0.9988, "ballistic_conductance_along": {"[1-1-1]": {"in_quanta_of_2e2_over_h_per_nm_of_width": 9.08, "per_area_of_the_cross_section_per_fOhm_m2": 0.387, "the_bulk's_per_fOhm_m2": 0.168, "over_the_bulk's": 2.31, "quanta_with_the_chemical_potential_shifted_by_eV": {"-0.2": 10.2, "-0.1": 9.51, "+0.1": 8.04, "+0.2": 7.01}, "conductivity_over_the_bulk's_if_all_states_had_one_lifetime": 1.08}, "[1-10]": {"in_quanta_of_2e2_over_h_per_nm_of_width": 9.49, "per_area_of_the_cross_section_per_fOhm_m2": 0.405, "the_bulk's_per_fOhm_m2": 0.138, "over_the_bulk's": 2.95, "quanta_with_the_chemical_potential_shifted_by_eV": {"-0.2": 8.85, "-0.1": 9.06, "+0.1": 9.52, "+0.2": 9.37}, "conductivity_over_the_bulk's_if_all_states_had_one_lifetime": 1.53}}, "density_of_states_at_the_chemical_potential_per_eV_and_atom_of_the_conductor": 0.437, "the_bulk's_density_of_states": 0.073, "work_function_eV": 4.36, "excess_energy_eV_per_atom": 0.236, "excess_energy_per_nominal_surface_J_m2": 2.57}, "RPBE": {"lengths_scaled_by": 1.0097, "ballistic_conductance_along": {"[1-1-1]": {"in_quanta_of_2e2_over_h_per_nm_of_width": 8.79, "per_area_of_the_cross_section_per_fOhm_m2": 0.371, "the_bulk's_per_fOhm_m2": 0.159, "over_the_bulk's": 2.33, "quanta_with_the_chemical_potential_shifted_by_eV": {"-0.2": 10.1, "-0.1": 9.23, "+0.1": 7.84, "+0.2": 6.94}, "conductivity_over_the_bulk's_if_all_states_had_one_lifetime": 1.05}, "[1-10]": {"in_quanta_of_2e2_over_h_per_nm_of_width": 8.52, "per_area_of_the_cross_section_per_fOhm_m2": 0.36, "the_bulk's_per_fOhm_m2": 0.133, "over_the_bulk's": 2.71, "quanta_with_the_chemical_potential_shifted_by_eV": {"-0.2": 8.7, "-0.1": 8.27, "+0.1": 9.01, "+0.2": 8.49}, "conductivity_over_the_bulk's_if_all_states_had_one_lifetime": 1.32}}, "density_of_states_at_the_chemical_potential_per_eV_and_atom_of_the_conductor": 0.444, "the_bulk's_density_of_states": 0.0739, "work_function_eV": 4.14, "excess_energy_eV_per_atom": 0.201, "excess_energy_per_nominal_surface_J_m2": 2.14}, "PBEsol+SOC": {"lengths_scaled_by": 0.9988, "ballistic_conductance_along": {"[1-1-1]": {"in_quanta_of_2e2_over_h_per_nm_of_width": 7.32, "per_area_of_the_cross_section_per_fOhm_m2": 0.312, "the_bulk's_per_fOhm_m2": 0.164, "over_the_bulk's": 1.91, "quanta_with_the_chemical_potential_shifted_by_eV": {"-0.2": 9.35, "-0.1": 7.8, "+0.1": 7.07, "+0.2": 6.53}, "conductivity_over_the_bulk's_if_all_states_had_one_lifetime": 0.796}, "[1-10]": {"in_quanta_of_2e2_over_h_per_nm_of_width": 7.96, "per_area_of_the_cross_section_per_fOhm_m2": 0.34, "the_bulk's_per_fOhm_m2": 0.132, "over_the_bulk's": 2.57, "quanta_with_the_chemical_potential_shifted_by_eV": {"-0.2": 8.37, "-0.1": 7.98, "+0.1": 8.56, "+0.2": 8.29}, "conductivity_over_the_bulk's_if_all_states_had_one_lifetime": 1.07}}, "density_of_states_at_the_chemical_potential_per_eV_and_atom_of_the_conductor": 0.407, "the_bulk's_density_of_states": 0.073}}, "agreement_on_the_conductance_per_area": {"[1-1-1]": {"range_across_methods_as_percent_of_their_mean": 21, "it_is": "above the bulk's in every method"}, "[1-10]": {"range_across_methods_as_percent_of_their_mean": 22, "it_is": "above the bulk's in every method"}}, "inside_the_film": {"about": "In r²SCAN. The shares of the conductance along [1-1-1] weigh each state by its projections on the atoms' spheres, which favour d orbitals.", "layers": 8, "spacings_of_the_top_layers_in_the_bulk_and_here_A": [[2.273, 2.248], [2.273, 2.276], [2.273, 2.272]], "percent_of_the_conductance_by_layer_from_the_top": [["WSi2", 28.1], ["WSi2", 8.8], ["WSi2", 7.0], ["WSi2", 6.1], ["WSi2", 6.1], ["WSi2", 7.0], ["WSi2", 8.8], ["WSi2", 28.1]]}, "structure_in_r²SCAN": {"repeat_A": [[4.5148, 0.0, 0.0], [2.227, 3.9273, 0.0]], "currents'_directions": {"[1-1-1]": [1.0, 0.0, 0.0], "[1-10]": [0.503, -0.864, 0.0]}, "atoms_A": [["Si", 1.089, 0.634, 7.467], ["Si", 5.653, 3.293, 7.467], ["W", 3.371, 1.964, 7.617], ["Si", 4.488, 2.615, 9.747], ["Si", 2.254, 1.313, 9.747], ["W", 0.0, 0.0, 9.801], ["Si", 1.121, 0.653, 12.036], ["Si", 5.621, 3.274, 12.036], ["W", 3.371, 1.964, 12.05], ["Si", 4.489, 2.615, 14.311], ["Si", 2.253, 1.312, 14.311], ["W", 0.0, 0.0, 14.316], ["Si", 1.118, 0.651, 16.589], ["Si", 5.624, 3.276, 16.589], ["W", 3.371, 1.964, 16.584], ["Si", 4.492, 2.617, 18.864], ["Si", 2.25, 1.311, 18.864], ["W", 0.0, 0.0, 18.85], ["Si", 1.117, 0.651, 21.153], ["Si", 5.625, 3.276, 21.153], ["W", 3.371, 1.964, 21.099], ["Si", 4.46, 2.598, 23.433], ["Si", 2.282, 1.329, 23.433], ["W", 0.0, 0.0, 23.283]]}, "run_times": ["r²SCAN relaxation of a bulk crystal, in VASP, 2 runs (3 atoms): 59 to 133 s each on 16 vCPUs (AMD EPYC, Intel Xeon).", "r²SCAN bands of a bulk crystal, in VASP (3 atoms): 1,541 s on 32 vCPUs (Intel Xeon).", "PBEsol relaxation of a bulk crystal, in VASP, 2 runs (3 atoms): 16 to 63 s each on 16 vCPUs (AMD EPYC, Intel Xeon).", "PBEsol bands of a bulk crystal, in VASP (3 atoms): 377 s on 32 vCPUs (Intel Xeon).", "RPBE relaxation of a bulk crystal, in VASP, 2 runs (3 atoms): 25 to 100 s each on 16 vCPUs (AMD EPYC, Intel Xeon).", "RPBE bands of a bulk crystal, in VASP (3 atoms): 729 s on 32 vCPUs (AMD EPYC).", "PBEsol bands with spin–orbit coupling of a bulk crystal, in VASP (3 atoms): 2,118 s on 32 vCPUs (Intel Xeon).", "PBEsol relaxation of a film, in VASP, 2 runs (24 atoms): 558 to 997 s each on 32 vCPUs (AMD EPYC, Intel Xeon).", "r²SCAN relaxation of a film, in VASP (24 atoms): 1,043 s on 32 vCPUs (AMD EPYC).", "r²SCAN single point of a film, in VASP, 2 runs (24 atoms): 2,837 to 5,831 s each on 32 vCPUs (AMD EPYC).", "r²SCAN bands of a film, in VASP (24 atoms): 2,920 s on 32 vCPUs (AMD EPYC).", "r²SCAN single point of a bulk crystal, in VASP (3 atoms): 194 s on 16 vCPUs (AMD EPYC).", "PBEsol bands of a film, in VASP (24 atoms): 1,563 s on 32 vCPUs (AMD EPYC).", "PBEsol single point of a bulk crystal, in VASP (3 atoms): 129 s on 16 vCPUs (Intel Xeon).", "RPBE bands of a film, in VASP (24 atoms): 1,368 s on 32 vCPUs (AMD EPYC).", "RPBE single point of a bulk crystal, in VASP (3 atoms): 82 s on 16 vCPUs (Intel Xeon).", "PBEsol bands with spin–orbit coupling of a film, in VASP (24 atoms): 4,333 s on 32 vCPUs (Intel Xeon)."]}